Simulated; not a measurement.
{"formula": "PtSnSb", "space_group": "P2_1/c", "property": "orbital make-up of the electronic states", "method": {"name": "r²SCAN, with Löwdin's projections of the states", "program": "our DFT code", "known_error": "In our tests on 61 crystals, our DFT code and VASP agreed within 0.05 eV on a centre and 1 point on a share nine times in ten, but another choice of orbitals often changes a share by 10 to 60% of itself, and typically moves a centre by 0.1 eV, or by 0.3 for an early metal's d and 0.7 for a metal's p."}, "notes": ["Our DFT code projects the states on free atoms' orbitals, made orthogonal by Löwdin's method, and our own script averages over energy, so counts and shares are approximate.", "A shell's centre is the mean energy of the middle 80% of its filled states, over all its element's atoms, and its marks are the means around their 10% and 90% points. Its count includes its share of the bonds, so a formally empty shell has one too.", "Energies are from the Fermi level, and states are counted down to −12 eV, or −17 for Sn 5s, Sn 5p, Sb 5s and Sb 5p. A shell may have gaps between its marks, so its centre is a mean and needn't be a level. Weight in a distant band can pull a mark far out, and the centre too.", "Densities of states are of both spins, and are converged to about 5%, except beside narrow peaks and in dips. Those at the Fermi level are averaged over about 0.1 eV, so beside a steep edge they take in its tail.", "The rest of the states lies in shells that aren't named, such as most elements' outer s, or in no orbital, as between the atoms. Most metals' empty p shells aren't projected on, so their neighbours' counts and shares take in part of that weight.", "These states are calculated without spin–orbit coupling, which would split Pt 5d, Sb 5p and Sn 5p."], "structure": {"cell": {"a": 6.68, "b": 6.737, "c": 6.692, "beta": 110.29}, "sites": [["Pt", "4e", 0.2441, 0.0015, 0.2467], ["Sn", "4e", 0.3529, 0.6429, 0.1451], ["Sb", "4e", 0.1539, 0.1344, 0.8473]], "relaxed_in": "r²SCAN", "starting_structure": "a calculated one from the Alexandria database"}, "values": {"filled_shells": {"Pt 5d": {"electrons_per_atom": 9.0, "centre_eV": -3.78, "lower_mark_eV": -5.5, "upper_mark_eV": -2.3}, "Sn 5s": {"electrons_per_atom": 1.5, "centre_eV": -7.09, "lower_mark_eV": -9.7, "upper_mark_eV": -2.5}, "Sn 5p": {"electrons_per_atom": 2.5, "centre_eV": -3.09, "lower_mark_eV": -7.7, "upper_mark_eV": -0.6}, "Sb 5s": {"electrons_per_atom": 1.7, "centre_eV": -9.38, "lower_mark_eV": -11.1, "upper_mark_eV": -3.6}, "Sb 5p": {"electrons_per_atom": 3.3, "centre_eV": -3.19, "lower_mark_eV": -6.5, "upper_mark_eV": -0.6}}, "states_at_the_fermi_level_per_eV_per_atom": 0.32, "mean_states_per_eV_per_atom_in_ranges_from_the_fermi_level": {"−1.5 to 0 eV": 0.53, "−0.3 to 0 eV": 0.34, "0 to 0.3 eV": 0.28, "0 to 1.5 eV": 0.25}, "shares_at_the_fermi_level_percent": {"Sb 5p": 40, "Sn 5p": 35, "Pt 5d": 12, "Sn 5s": 3, "Sb 5s": 3, "the rest": 6}, "states_at_the_fermi_level_per_eV_per_atom_of_its_element": {"Pt 5d": 0.12, "Sn 5s": 0.033, "Sn 5p": 0.34, "Sb 5s": 0.024, "Sb 5p": 0.39}}, "ground_state": {"method": "r²SCAN", "program": "our DFT code", "energy_above_hull_meV_per_atom": 0, "magnetic_order": "none"}, "notes_on_the_results": {"notes": ["Within 1.5 eV of the Fermi level the density of states, per eV and atom and averaged over about 0.1 eV, is highest (0.65) at −0.95 eV. Within 1.5 eV of the Fermi level it is lowest (0.18) at +1.00 eV."]}, "run_times": {"this_property": ["Our DFT code, r²SCAN single point with density of states (12 atoms, 6×6×6 k-mesh, 1,210-point k-mesh for the density of states): 64 s on 16 vCPUs (AMD EPYC)."]}}